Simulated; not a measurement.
{"series": "Core levels after adsorption of the fluorocarbons on bare monoclinic HfO₂(-111)", "what_changes": "the carbon frame", "about": "These values are gathered from the members' own records, and the series may have further members that aren't given here. A pair of members is compared in the methods that have both. The methods disagree on it if two put it in opposite orders, each by more than any stated margin, and it's otherwise too close to tell if one is within that margin. Signs are counted likewise. A percentage is null where the mean size is within the margin. Agreement between methods doesn't show that they're right.", "quantities": [{"quantity": "F 1s binding energy from the clean face's vacuum level, in eV", "methods_and_checks": ["Plane-wave PAW DFT in VASP 6.6.1, as the difference of total energies with and without a core hole, corrected on a surface for the hole's periodic images. Each functional takes the same structure, which r²SCAN+rVV10 in our DFT code relaxed, mostly from a learned potential's proposal. Each element's binding energies are tied to one measured line, so the functionals' agreement on their size shows little, and it's their changes between members that test them. The runs have a frozen core, and on our test molecules r²SCAN's 2p shifts of Al, Si, P and S were on average 6 to 7% larger than all-electron PySCF's, by up to 0.6 eV, and some metals' were off by as large a share or more. A small shift whose initial- and final-state parts nearly cancel can be off by a larger one. A member with unlike atoms of an element gives the sort that its note names. Unless the quantity names an element, that atom can be of another element from one member to the next, as the one that binds comes first. Outside metals each face has its own zero, its vacuum level, so a change of binding energy between faces includes that of their potentials, and spectra wouldn't show it as it stands. Members can differ in their site and coverage, and their own records have the known errors."], "members": [{"member": "CF4", "note": "1s of F in CF4, bonded to C, and to Hf of the surface; its sort is unchecked against measurements", "r²SCAN": 694.86, "HSE06": 694.88, "PBEsol": 694.7}, {"member": "C4F6", "note": "1s of F in C4F6, bonded to C, and to Hf of the surface; its sort is unchecked against measurements", "r²SCAN": 691.69, "HSE06": 691.65, "PBEsol": 691.68}, {"member": "C4F8", "note": "1s of F in C4F8, bonded to C, and to Hf of the surface; its sort is unchecked against measurements", "r²SCAN": 694.22, "HSE06": 694.26, "PBEsol": 694.09}], "agreement": {"margin": 0.1, "all methods": {"on_each_member's_sign": {"agree": 3, "disagree": 0}, "on_each_pair's_order": {"agree": 3, "disagree": 0}}, "HSE06 against r²SCAN": {"on_each_member's_sign": {"agree": 3, "disagree": 0}, "on_each_pair's_order": {"agree": 3, "disagree": 0}, "mean_difference": 0.00667, "mean_absolute_difference_as_percent_of_the_mean_size": 0.0, "mean_absolute_difference_in_changes_between_members_as_percent_of_their_mean_size": 2.5}, "PBEsol against r²SCAN": {"on_each_member's_sign": {"agree": 3, "disagree": 0}, "on_each_pair's_order": {"agree": 3, "disagree": 0}, "mean_difference": -0.1, "mean_absolute_difference_as_percent_of_the_mean_size": 0.0, "mean_absolute_difference_in_changes_between_members_as_percent_of_their_mean_size": 4.7}}}, {"quantity": "shift of the named atom's line from the free molecule's, in eV", "methods_and_checks": ["Plane-wave PAW DFT in VASP 6.6.1, as the difference of total energies with and without a core hole, corrected on a surface for the hole's periodic images. Each functional takes the same structure, which r²SCAN+rVV10 in our DFT code relaxed, mostly from a learned potential's proposal. Each element's binding energies are tied to one measured line, so the functionals' agreement on their size shows little, and it's their changes between members that test them. The runs have a frozen core, and on our test molecules r²SCAN's 2p shifts of Al, Si, P and S were on average 6 to 7% larger than all-electron PySCF's, by up to 0.6 eV, and some metals' were off by as large a share or more. A small shift whose initial- and final-state parts nearly cancel can be off by a larger one. A member with unlike atoms of an element gives the sort that its note names. Unless the quantity names an element, that atom can be of another element from one member to the next, as the one that binds comes first. Outside metals each face has its own zero, its vacuum level, so a change of binding energy between faces includes that of their potentials, and spectra wouldn't show it as it stands. Members can differ in their site and coverage, and their own records have the known errors."], "members": [{"member": "CF4", "note": "1s of F in CF4, bonded to C, and to Hf of the surface; counted from free CF4's F bonded to C; its sort is unchecked against measurements", "r²SCAN": -0.53, "HSE06": -0.54, "PBEsol": -0.63}, {"member": "C4F6", "note": "1s of F in C4F6, bonded to C, and to Hf of the surface; counted from free C4F6's F bonded to C (the one at 694.79 eV in r²SCAN, 1.31 Å from its heavy neighbour); its sort is unchecked against measurements", "r²SCAN": -3.1, "HSE06": -3.19, "PBEsol": -3.09}, {"member": "C4F8", "note": "1s of F in C4F8, bonded to C, and to Hf of the surface; counted from free C4F8's F bonded to C; its sort is unchecked against measurements", "r²SCAN": -0.5, "HSE06": -0.5, "PBEsol": -0.59}], "agreement": {"margin": 0.1, "all methods": {"on_each_member's_sign": {"agree": 3, "disagree": 0}, "on_each_pair's_order": {"agree": 2, "disagree": 0, "too_close_to_tell": 1}}, "HSE06 against r²SCAN": {"on_each_member's_sign": {"agree": 3, "disagree": 0}, "on_each_pair's_order": {"agree": 2, "disagree": 0, "too_close_to_tell": 1}, "mean_difference": -0.0333, "mean_absolute_difference_as_percent_of_the_mean_size": 2.4, "mean_absolute_difference_in_changes_between_members_as_percent_of_their_mean_size": 3.5}, "PBEsol against r²SCAN": {"on_each_member's_sign": {"agree": 3, "disagree": 0}, "on_each_pair's_order": {"agree": 2, "disagree": 0, "too_close_to_tell": 1}, "mean_difference": -0.06, "mean_absolute_difference_as_percent_of_the_mean_size": 4.8, "mean_absolute_difference_in_changes_between_members_as_percent_of_their_mean_size": 4.2}}}, {"quantity": "C 1s binding energy from the clean face's vacuum level, in eV", "methods_and_checks": ["Plane-wave PAW DFT in VASP 6.6.1, as the difference of total energies with and without a core hole, corrected on a surface for the hole's periodic images. Each functional takes the same structure, which r²SCAN+rVV10 in our DFT code relaxed, mostly from a learned potential's proposal. Each element's binding energies are tied to one measured line, so the functionals' agreement on their size shows little, and it's their changes between members that test them. The runs have a frozen core, and on our test molecules r²SCAN's 2p shifts of Al, Si, P and S were on average 6 to 7% larger than all-electron PySCF's, by up to 0.6 eV, and some metals' were off by as large a share or more. A small shift whose initial- and final-state parts nearly cancel can be off by a larger one. A member with unlike atoms of an element gives the sort that its note names. Unless the quantity names an element, that atom can be of another element from one member to the next, as the one that binds comes first. Outside metals each face has its own zero, its vacuum level, so a change of binding energy between faces includes that of their potentials, and spectra wouldn't show it as it stands. Members can differ in their site and coverage, and their own records have the known errors."], "members": [{"member": "CF4", "note": "1s of C in CF4, bonded to 4 F; its own record has a doubt; its sort is unchecked against measurements. Its energy was slow to settle, probably as electrons drifted into a level that the hole pulls down, so every functional's value may include some or all of that transfer.", "HSE06": 301.62, "PBEsol": 300.89}, {"member": "C4F6", "note": "1s of C in C4F6, bonded to 2 F and C, and to Hf of the surface; its sort is unchecked against measurements", "r²SCAN": 293.21, "HSE06": 293.43, "PBEsol": 293.19}, {"member": "C4F8", "note": "1s of C in C4F8, bonded to 2 F and 2 C; its sort is unchecked against measurements", "r²SCAN": 296.77, "HSE06": 297.04, "PBEsol": 296.59}]}, {"quantity": "shift from the substrate's own line, of a surface atom that the species has changed, in eV", "methods_and_checks": ["Plane-wave PAW DFT in VASP 6.6.1, as the difference of total energies with and without a core hole, corrected on a surface for the hole's periodic images. Each functional takes the same structure, which r²SCAN+rVV10 in our DFT code relaxed, mostly from a learned potential's proposal. Each element's binding energies are tied to one measured line, so the functionals' agreement on their size shows little, and it's their changes between members that test them. The runs have a frozen core, and on our test molecules r²SCAN's 2p shifts of Al, Si, P and S were on average 6 to 7% larger than all-electron PySCF's, by up to 0.6 eV, and some metals' were off by as large a share or more. A small shift whose initial- and final-state parts nearly cancel can be off by a larger one. A member with unlike atoms of an element gives the sort that its note names. Unless the quantity names an element, that atom can be of another element from one member to the next, as the one that binds comes first. Outside metals each face has its own zero, its vacuum level, so a change of binding energy between faces includes that of their potentials, and spectra wouldn't show it as it stands. Members can differ in their site and coverage, and their own records have the known errors."], "members": [{"member": "CF4", "note": "4f7/2 of surface Hf bonded to 6 O, and to F of the species; its sort is unchecked against measurements", "r²SCAN": 0.29, "HSE06": 0.33, "PBEsol": 0.29}, {"member": "C4F6", "note": "4f7/2 of surface Hf bonded to 6 O, and to C of the species; its sort is unchecked against measurements", "r²SCAN": -0.32, "HSE06": -0.31, "PBEsol": -0.32}, {"member": "C4F8", "note": "4f7/2 of surface Hf bonded to 6 O, and to F of the species; its sort is unchecked against measurements", "r²SCAN": -0.04, "HSE06": -0.02, "PBEsol": -0.03}], "agreement": {"margin": 0.1, "all methods": {"on_each_member's_sign": {"agree": 2, "disagree": 0, "too_close_to_tell": 1}, "on_each_pair's_order": {"agree": 3, "disagree": 0}}, "HSE06 against r²SCAN": {"on_each_member's_sign": {"agree": 2, "disagree": 0, "too_close_to_tell": 1}, "on_each_pair's_order": {"agree": 3, "disagree": 0}, "mean_difference": 0.0233, "mean_absolute_difference_as_percent_of_the_mean_size": 10.8, "mean_absolute_difference_in_changes_between_members_as_percent_of_their_mean_size": 4.9}, "PBEsol against r²SCAN": {"on_each_member's_sign": {"agree": 2, "disagree": 0, "too_close_to_tell": 1}, "on_each_pair's_order": {"agree": 3, "disagree": 0}, "mean_difference": 0.00333, "mean_absolute_difference_as_percent_of_the_mean_size": 1.5, "mean_absolute_difference_in_changes_between_members_as_percent_of_their_mean_size": 1.6}}}]}